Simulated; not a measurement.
{"formula": "Ir3Te4S2", "space_group": "C2/m", "property": "plasma frequency and Fermi velocity", "method": {"name": "r²SCAN", "program": "The DFT code and BoltzTraP2 26.3.1", "known_error": "In our tests on 28 metals, its plasma frequencies missed the measured ones by 13% in the median and were mostly too high, most of all in the magnets Fe and FeSn, at 1.7 and 2.6 times the measured."}, "notes": ["BoltzTraP2 interpolated the bands from 757 irreducible k-points. The sums over the Fermi surface are at 300 K, without spin–orbit coupling. The plasma frequency is Drude's, unscreened. All electrons are taken to have one mean free path λ, which isn't calculated. Correlations that make electrons heavier are left out."], "structure": {"cell": {"a": 19.275, "b": 3.889, "c": 5.212, "beta": 94.52}, "sites": [["Ir", "2a", 0, 0, 0], ["Ir", "4i", 0.3421, 0, 0.5228], ["Te", "4i", 0.2213, 0, 0.7425], ["Te", "4i", 0.4535, 0, 0.2771], ["S", "4i", 0.1163, 0, 0.2195]], "relaxed_in": "r²SCAN", "starting_structure": "a calculated one from the Open Quantum Materials Database"}, "values": {"plasma_frequency_eV": 1.58, "rms_fermi_velocity_1e5_m_per_s": 3.61, "resistivity_times_mean_free_path_1e-16_ohm_m2": 73.3, "lowest_plasma_frequency_eV": 0.86, "highest_plasma_frequency_eV": 2.26, "resistivity_times_mean_free_path_along_best_axis_1e-16_ohm_m2": 36.8, "resistivity_times_mean_free_path_along_worst_axis_1e-16_ohm_m2": 224}, "ground_state": {"method": "r²SCAN", "program": "dft", "energy_above_hull_meV_per_atom": 38, "magnetic_order": "none"}, "notes_on_the_results": {"notes": ["The plasma frequency is 2.26 eV along b, 1.29 at 33° from [10−1] and 0.86 at 27° from [101], with a root mean square of 1.58. On their own k-mesh, these sums have 0.16 states per eV and atom at the Fermi level.", "The resistivity times λ is 36.8 × 10⁻¹⁶ Ω m² along b, 108 at 33° from [10−1] and 224 at 27° from [101], with a harmonic mean of 73.3."]}, "run_times": {"this_property": ["r²SCAN single point with band energies, 5 runs (9 atoms, 240 k-points): from 12 s (bands at 112 k-points) to 26 s (bands at 757 k-points) on 16 vCPUs (AMD EPYC), summing to 83 s.", "BoltzTraP2, band interpolation and Boltzmann transport, 3 runs (9 atoms, 1 band): from 2 s (112 irreducible k-points) to 4 s (757 irreducible k-points) on 4 vCPUs (AMD EPYC), summing to 8 s.", "Together these used 23 vCPU-minutes."]}}